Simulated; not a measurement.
{"formula": "ZnS", "space_group": "F-43m", "property": "a dopant's or impurity's charge states, levels and formation energy", "of": {"defect": "Ge on S's site"}, "series": ["Guests on S's site in ZnS (F-43m)", "Ge on S's site in different crystals"], "results": {"r²SCAN": {"method": {"name": "r²SCAN supercell at one k-point, searched from several starting structures in PBEsol, corrected for its size, and set against HSE06's band edges, with the energies of the states that are stable or nearly so from a larger supercell of 128 atoms", "program": "VASP 6.6.1 for the supercells and the alignment of the band edges, and our DFT code for the host's permittivities, gap in HSE06 and competing phases, with our own scripts for the search, the relaxations and the size correction", "known_error": "As it's run here, against 16 measured levels of s and p elements on a site (12 in Si or Ge), this method was 0.09 eV off on average, or 7% of the gap (34% at worst), where guessing mid-gap is 31% off. That passed our mark. It gave no value for 2 more. The tests of the method as it's run here weren't blind: the calculation, and our rules for which values count, were refined after results on those cases had been seen, though nothing was fitted to them. Localised holes have come out as much as 0.8 eV too deep, which for Zn in Ga₂O₃ was 108% of the measured depth. Formation energies were checked only for 8 interstitial 3d metals in Si, and were 0.43 eV (16%) from measured ones on average, and mostly too low.", "formation_energies": "They are VASP's, all raised by 0.04 eV, which is our DFT code's difference from it on single points at a charge of 0, each with its own elements. That is because VASP's PAW files here are lighter."}, "values": {"host_band_gap_in_HSE06_eV": 3.38, "stable_charges": null, "transition_levels": [{"charges": "+4/+2", "above_valence_band_eV": null, "below_conduction_band_eV": null}, {"charges": "+2/+1", "above_valence_band_eV": null, "below_conduction_band_eV": null}, {"charges": "+1/0", "above_valence_band_eV": 1.21, "below_conduction_band_eV": 2.17}, {"charges": "0/-1", "above_valence_band_eV": null, "below_conduction_band_eV": null}, {"charges": "-1/-2", "rests_on": "the carrier's orbital in the distorted cell without it, which avoids self-interaction", "above_valence_band_eV": 2.73, "below_conduction_band_eV": 0.64, "kind": "hole localised at the defect"}], "formation_energy_with_fermi_level_at_valence_band_top_eV": {"+4": 0.07, "+3": 0.55, "+2": null, "+1": 1.39, "0": 2.59, "-1": 4.53, "-2": 7.26}, "formation_energy_with_fermi_level_in_mid_gap_eV": 2.59, "growth_for_these_energies": {"favours_the_defect": "most", "chemical_potentials_from_elements_at_0_K_eV": {"Ge": 0.0, "S": -1.97}, "in_equilibrium_with": ["elemental Ge", "elemental Zn"]}, "unpaired_electrons": {"+4": 0, "+2": 0, "+1": null, "0": 2, "-1": 1, "-2": 0}, "capture_of_a_carrier": {"charge_before": 1, "captures": "electron", "zero_phonon_line_eV": 2.17, "relaxation_energy_eV": 0.52, "mean_phonon_energy_meV": 24, "huang_rhys_factor": 21.3, "classical_barrier_to_nonradiative_capture_eV": 1.3, "emission_peak_if_radiative_eV": 1.65, "emission_width_at_300_K_eV": 0.4}}, "bader_charges": {"method": "Bader's partition of r²SCAN's density in our DFT code, on VASP's structures and spins, in units of e. They are usually much smaller than formal charges.", "by_the_cell's_charge": {"+4": {"guest": 0.86, "atom_that_it_replaces": -0.97, "nearest_neighbours": [{"element": "Zn", "count": 2, "mean_charge": 0.94, "in_the_perfect_crystal": 0.97}, {"element": "S", "count": 3, "mean_charge": -0.92, "in_the_perfect_crystal": -0.97}]}, "+1": {"guest": -0.16, "atom_that_it_replaces": -0.97, "nearest_neighbours": [{"element": "Zn", "count": 4, "mean_charge": 0.83, "in_the_perfect_crystal": 0.97}]}, "0": {"guest": -0.34, "atom_that_it_replaces": -0.97, "nearest_neighbours": [{"element": "Zn", "count": 4, "mean_charge": 0.77, "in_the_perfect_crystal": 0.97}]}, "−2": {"guest": -0.57, "atom_that_it_replaces": -0.97, "nearest_neighbours": [{"element": "Zn", "count": 4, "mean_charge": 0.63, "in_the_perfect_crystal": 0.97}]}}}, "second_code": {"method": "Our DFT code repeated the stable states in r²SCAN as single points on VASP's structures and spins, with its own PAW files and its own energies of the elements. It then searched each for a lower electronic state, with the spin free and the atoms held. The structures, the band edges, any change in a larger supercell and any hydrogen-like estimate are taken from the first calculation, so those aren't checked. For a localised carrier only the closed shell at its structure was repeated, since its energy is taken from that.", "levels_above_valence_band": {"(+1/0)": {"VASP_eV": 1.21, "dft_eV": 1.22, "difference_as_percent_of_the_gap": 0.4}, "(−1/−2)": {"VASP_eV": 2.73, "dft_eV": 2.71, "difference_as_percent_of_the_gap": -0.7}}, "formation_energy_from_the_elements_in_mid_gap": {"VASP_eV": 4.52, "dft_eV": 4.56, "difference_as_percent": 0.8}, "search_by_charge": {"+4": "It found no state more than 0.05 eV lower.", "+1": "It found no state more than 0.05 eV lower.", "0": "It found no state more than 0.05 eV lower.", "−2": "It found no state more than 0.05 eV lower."}}}, "HSE06": {"method": {"name": "HSE06 supercell at one k-point, with the atoms relaxed from where r²SCAN left them after a search in PBEsol, and also from where the other hybrid did, and corrected for its size, with r²SCAN's changes of energy in a larger supercell of 128 atoms", "program": "Our DFT code, after the semilocal runs in VASP 6.6.1, with our own scripts for the search, the relaxations and the size correction", "known_error": "As it's run here, against 18 measured levels of s and p elements on a site (13 in Si or Ge), this method was 0.08 eV off on average, or 9% of the gap (36% at worst), and mostly too high, where guessing mid-gap is 32% off. That passed our mark. The tests of the method as it's run here weren't blind: the calculation, and our rules for which values count, were refined after results on those cases had been seen, though nothing was fitted to them. It usually binds a localised hole less deeply than the study in r²SCAN does."}, "values": {"host_band_gap_eV": 3.38, "stable_charges": null, "transition_levels": [{"charges": "+4/+1", "above_valence_band_eV": null, "below_conduction_band_eV": null}, {"charges": "+1/0", "above_valence_band_eV": 1.31, "below_conduction_band_eV": 2.07}, {"charges": "0/-1", "above_valence_band_eV": 2.02, "below_conduction_band_eV": 1.36}, {"charges": "-1/-2", "above_valence_band_eV": 2.72, "below_conduction_band_eV": 0.65}]}}, "DD-RSH-CAM": {"method": {"name": "DD-RSH-CAM supercell at one k-point, with the atoms relaxed from where r²SCAN left them after a search in PBEsol, and also from where the other hybrid did, and corrected for its size, with r²SCAN's changes of energy in a larger supercell of 128 atoms", "program": "Our DFT code, after the semilocal runs in VASP 6.6.1, with our own scripts for the search, the relaxations and the size correction", "known_error": "As it's run here, against 16 measured levels of s and p elements on a site (13 in Si or Ge), this method was 0.10 eV off on average, or 10% of the gap (42% at worst), and mostly too high, where guessing mid-gap is 31% off. That passed our mark. It gave no value for 2 more. The tests of the method as it's run here weren't blind: the calculation, and our rules for which values count, were refined after results on those cases had been seen, though nothing was fitted to them. Localised holes have come out over 1 eV too deep, which for Li in MgO is over 150% of the measured depth."}, "values": {"host_band_gap_eV": 4.09, "stable_charges": null, "transition_levels": [{"charges": "+4/+1", "above_valence_band_eV": null, "below_conduction_band_eV": null}, {"charges": "+1/0", "above_valence_band_eV": 1.79, "below_conduction_band_eV": 2.31}, {"charges": "0/-1", "above_valence_band_eV": 2.51, "below_conduction_band_eV": 1.59}, {"charges": "-1/-2", "above_valence_band_eV": 3.24, "below_conduction_band_eV": 0.85}]}}}, "formation_energy_from_the_elements_in_mid_gap": {"about": "The guest comes from its element at 0 K, and any atom that it replaces returns to its own, so no compound limits their chemical potentials. The Fermi level is in the middle of HSE06's gap, and each method has its own lowest charge there. The elements have r²SCAN's structures and magnetic orders in each method, but for weak moments and moves worth under 0.05 eV, and any change that r²SCAN found in a larger supercell is added in each. Unless it's noted otherwise, the r²SCAN and rev-vdW-DF2 values are VASP's, shifted by our DFT code's difference from it on single points in r²SCAN. The HSE06 value comes from the same code and supercells as its levels, with no dispersion forces. The rev-vdW-DF2 value comes from single points in VASP on r²SCAN's structures and spins, at each charge within 0.5 eV of the lowest in r²SCAN. HSE06's and rev-vdW-DF2's formation energies haven't been checked against measurements.", "r²SCAN": {"program": "VASP, shifted towards our DFT code", "charge": 0, "energy_eV": 4.56}, "HSE06": {"no_value": "It isn't settled in this method."}, "rev-vdW-DF2": {"program": "VASP, shifted towards our DFT code", "charge": 0, "energy_eV": 4.3}, "agreement": {"on_the_sign": "they agree", "spread_eV": 0.26, "spread_as_percent_of_the_mean_size": 6}}, "explaining_quantities": {"about": "These are for the first supercell, and the charges that came out stable, except those whose energy is only an estimate. Each functional relaxes from the last one's structure, and stops once it's predicted to gain under 8 meV more (16 in r²SCAN, after its first step), so distances may be a few hundredths of an Å off its own minimum, or still the last one's. One k-point can split bonds that should be equal, by as much as 6% for a soft centre in a narrow gap, and so a splitting of that size doesn't show a real distortion. A guest's move off its site may be false too. Orbitals are Kohn–Sham ones at the supercell's one k-point, which misses the band edges, and count from that functional's own valence-band top with no correction for the cell's charge, so they aren't transition levels. The nearest atoms needn't all be bonded.", "host_band_edges_on_r²SCAN's_structure_with_the_mean_potentials_aligned": {"r²SCAN": {"valence_band_top_eV": 0.0, "conduction_band_bottom_eV": 2.7}, "HSE06": {"valence_band_top_eV": -0.45, "conduction_band_bottom_eV": 2.92}}, "host_static_permittivity_in_r²SCAN_principal_values": [8.5, 8.5, 8.5], "r²SCAN": {"moments_and_shares": "within VASP's atomic spheres", "nearest_atoms_of_the_replaced_atom_Å": {"Zn": [2.33, 2.33, 2.34, 2.34]}, "by_charge": {"+4": {"is_settled": false, "nearest_atoms_Å": {"S": [2.42, 2.44, 2.44], "Zn": [2.95, 2.95, 3.02]}, "guest_off_its_site_Å": 1.83, "largest_move_of_a_host_atom_Å": 0.65, "the_cell's_moment_μB": 0, "highest_filled_orbital": {"eV": -0.18, "percent_on_the_guest": 0}, "lowest_empty_orbital": {"eV": 1.72, "percent_on_the_guest": 39}}, "+1": {"is_settled": false, "no_atom_moved_in_this_functional": true, "nearest_atoms_Å": {"Zn": [2.54, 2.54, 2.56, 2.57]}, "guest_off_its_site_Å": 0.02, "largest_move_of_a_host_atom_Å": 0.22, "the_cell's_moment_μB": 3, "moment_on_the_guest_μB": 0.84, "highest_filled_orbital": {"eV": 0.32, "percent_on_the_guest": 29}, "lowest_empty_orbital": {"eV": 1.13, "percent_on_the_guest": 41}}, "0": {"is_settled": false, "no_atom_moved_in_this_functional": true, "nearest_atoms_Å": {"Zn": [2.36, 2.39, 2.5, 2.5]}, "guest_off_its_site_Å": 0.06, "largest_move_of_a_host_atom_Å": 0.14, "the_cell's_moment_μB": 2, "moment_on_the_guest_μB": 0.53, "highest_filled_orbital": {"eV": 0.7, "percent_on_the_guest": 36}, "lowest_empty_orbital": {"eV": 1.54, "percent_on_the_guest": 37}}, "-1": {"is_settled": false, "nearest_atoms_Å": {"Zn": [2.3, 2.31, 2.38, 2.38]}, "guest_off_its_site_Å": 0.08, "largest_move_of_a_host_atom_Å": 0.16, "percent_of_the_trapped_carrier_on_the_guest": 36}, "-2": {"is_settled": false, "nearest_atoms_Å": {"Zn": [2.27, 2.27, 2.27, 2.27]}, "guest_off_its_site_Å": 0.05, "largest_move_of_a_host_atom_Å": 0.09, "the_cell's_moment_μB": 0, "highest_filled_orbital": {"eV": 1.73, "percent_on_the_guest": 32}, "lowest_empty_orbital": {"eV": 3.74, "percent_on_the_guest": 1}}}}, "HSE06": {"moments_and_shares": "Hirshfeld's and Voronoi's, in our DFT code", "nearest_atoms_of_the_replaced_atom_Å": {"Zn": [2.33, 2.33, 2.34, 2.34]}, "by_charge": {"+4": {"is_settled": false, "nearest_atoms_Å": {"S": [2.41, 2.42, 2.42], "Zn": [2.96, 2.97]}, "guest_off_its_site_Å": 1.86, "largest_move_of_a_host_atom_Å": 0.65, "the_cell's_moment_μB": 0, "highest_filled_orbital": {"eV": -0.21, "percent_on_the_guest": 0}, "lowest_empty_orbital": {"eV": 2.45, "percent_on_the_guest": 27}}, "+1": {"is_settled": false, "nearest_atoms_Å": {"Zn": [2.59, 2.59, 2.6, 2.61]}, "guest_off_its_site_Å": 0.02, "largest_move_of_a_host_atom_Å": 0.26, "the_cell's_moment_μB": 3, "moment_on_the_guest_μB": 1.43, "highest_filled_orbital": {"eV": 0.45, "percent_on_the_guest": 36}, "lowest_empty_orbital": {"eV": 2.0, "percent_on_the_guest": 41}}, "0": {"is_settled": false, "nearest_atoms_Å": {"Zn": [2.37, 2.4, 2.54, 2.54]}, "guest_off_its_site_Å": 0.08, "largest_move_of_a_host_atom_Å": 0.16, "the_cell's_moment_μB": 2, "moment_on_the_guest_μB": 0.88, "highest_filled_orbital": {"eV": 0.95, "percent_on_the_guest": 36}, "lowest_empty_orbital": {"eV": 2.35, "percent_on_the_guest": 38}}, "-1": {"is_settled": false, "nearest_atoms_Å": {"Zn": [2.32, 2.32, 2.41, 2.41]}, "guest_off_its_site_Å": 0.11, "largest_move_of_a_host_atom_Å": 0.18, "the_cell's_moment_μB": 1, "moment_on_the_guest_μB": 0.42, "highest_filled_orbital": {"eV": 1.42, "percent_on_the_guest": 34}, "lowest_empty_orbital": {"eV": 2.78, "percent_on_the_guest": 36}}, "-2": {"is_settled": false, "nearest_atoms_Å": {"Zn": [2.3, 2.3, 2.3, 2.3]}, "guest_off_its_site_Å": 0.05, "largest_move_of_a_host_atom_Å": 0.07, "the_cell's_moment_μB": 0, "highest_filled_orbital": {"eV": 1.97, "percent_on_the_guest": 33}, "lowest_empty_orbital": {"eV": 4.47, "percent_on_the_guest": 1}}}}, "DD-RSH-CAM": {"moments_and_shares": "Hirshfeld's and Voronoi's, in our DFT code", "nearest_atoms_of_the_replaced_atom_Å": {"Zn": [2.33, 2.33, 2.34, 2.34]}, "by_charge": {"+4": {"is_settled": false, "nearest_atoms_Å": {"S": [2.39, 2.4, 2.4], "Zn": [2.96, 2.96]}, "guest_off_its_site_Å": 1.86, "largest_move_of_a_host_atom_Å": 0.63, "the_cell's_moment_μB": 0, "highest_filled_orbital": {"eV": -0.23, "percent_on_the_guest": 0}, "lowest_empty_orbital": {"eV": 3.14, "percent_on_the_guest": 26}}, "+1": {"is_settled": false, "nearest_atoms_Å": {"Zn": [2.61, 2.61, 2.62, 2.62]}, "guest_off_its_site_Å": 0.02, "largest_move_of_a_host_atom_Å": 0.28, "the_cell's_moment_μB": 3, "moment_on_the_guest_μB": 1.49, "highest_filled_orbital": {"eV": 0.57, "percent_on_the_guest": 40}, "lowest_empty_orbital": {"eV": 2.73, "percent_on_the_guest": 42}}, "0": {"is_settled": false, "nearest_atoms_Å": {"Zn": [2.39, 2.43, 2.55, 2.56]}, "guest_off_its_site_Å": 0.09, "largest_move_of_a_host_atom_Å": 0.18, "the_cell's_moment_μB": 2, "moment_on_the_guest_μB": 0.93, "highest_filled_orbital": {"eV": 1.22, "percent_on_the_guest": 39}, "lowest_empty_orbital": {"eV": 3.1, "percent_on_the_guest": 40}}, "-1": {"is_settled": false, "nearest_atoms_Å": {"Zn": [2.33, 2.33, 2.41, 2.41]}, "guest_off_its_site_Å": 0.12, "largest_move_of_a_host_atom_Å": 0.18, "the_cell's_moment_μB": 1, "moment_on_the_guest_μB": 0.44, "highest_filled_orbital": {"eV": 1.66, "percent_on_the_guest": 36}, "lowest_empty_orbital": {"eV": 3.52, "percent_on_the_guest": 38}}, "-2": {"is_settled": false, "nearest_atoms_Å": {"Zn": [2.29, 2.29, 2.3, 2.3]}, "guest_off_its_site_Å": 0.05, "largest_move_of_a_host_atom_Å": 0.07, "the_cell's_moment_μB": 0, "highest_filled_orbital": {"eV": 2.21, "percent_on_the_guest": 35}, "lowest_empty_orbital": {"eV": 5.22, "percent_on_the_guest": 1}}}}}, "structure": {"host": {"relaxed_in": "r²SCAN", "relaxed_by": "our DFT code", "cell": {"a": 5.39}, "sites": [["Zn", "4a", 0, 0, 0], ["S", "4c", 0.25, 0.25, 0.25]], "starting_structure": "a measured one from the Crystallography Open Database"}, "defect_in_r²SCAN": {"supercell_vectors_Å": [[-8.085, 0.0, 8.085], [0.0, 8.085, 8.085], [-8.085, 8.085, 0.0]], "the_16_nearest_atoms_from_the_guest_by_charge_Å": {"+4, not settled": [["S", 1.57, -0.98, 1.56], ["S", 1.61, 1.56, -0.96], ["S", -0.96, 1.56, 1.6], ["Zn", -2.83, 0.58, 0.61], ["Zn", 0.61, 0.57, -2.83], ["Zn", 0.63, -2.89, 0.62], ["Zn", 0.31, 3.2, 0.31], ["Zn", 0.3, 0.28, 3.22], ["Zn", 3.23, 0.28, 0.3], ["S", -3.75, 1.61, -1.12], ["S", -1.11, 1.61, -3.75], ["S", -3.73, -1.14, 1.67], ["S", 1.68, -1.14, -3.74], ["S", -1.1, -3.8, 1.67], ["S", 1.67, -3.8, -1.1], ["Zn", -2.39, 3.02, -2.4]], "+1, not settled": [["Zn", 1.47, 1.45, -1.47], ["Zn", -1.48, 1.45, 1.48], ["Zn", -1.47, -1.49, -1.47], ["Zn", 1.47, -1.49, 1.48], ["S", -0.01, 2.69, -2.71], ["S", 2.72, 2.69, 0.02], ["S", -2.72, 2.69, -0.01], ["S", 0.01, 2.69, 2.72], ["S", -2.71, -0.01, -2.7], ["S", 2.71, -0.01, 2.71], ["S", 2.71, -0.04, -2.71], ["S", -2.71, -0.04, 2.72], ["S", 0.02, -2.73, -2.7], ["S", 2.71, -2.73, -0.02], ["S", -2.71, -2.73, 0.03], ["S", -0.02, -2.73, 2.71]], "0, not settled": [["Zn", 1.41, -1.25, 1.42], ["Zn", -1.44, -1.23, -1.46], ["Zn", 1.39, 1.48, -1.46], ["Zn", -1.45, 1.48, 1.4], ["S", 2.69, -2.64, 0.01], ["S", 0.0, -2.65, 2.7], ["S", -2.71, -2.64, -0.04], ["S", -0.03, -2.64, -2.72], ["S", 2.69, 0.03, -2.73], ["S", -2.73, 0.03, 2.7], ["S", 2.68, 2.75, -0.01], ["S", -0.01, 2.75, 2.69], ["S", 2.74, 0.07, 2.74], ["S", -2.73, 2.76, -0.03], ["S", -0.04, 2.76, -2.73], ["S", -2.77, 0.08, -2.77]], "-1, not settled": [["Zn", 1.35, -1.28, 1.36], ["Zn", -1.35, -1.29, -1.36], ["Zn", 1.27, 1.56, -1.28], ["Zn", -1.27, 1.55, 1.29], ["S", 2.66, 0.12, -2.66], ["S", -2.66, 0.12, 2.66], ["S", 2.73, -2.66, 0.01], ["S", -2.72, -2.66, 0.0], ["S", 0.01, -2.66, -2.73], ["S", 0.0, -2.66, 2.73], ["S", -2.72, 0.05, -2.72], ["S", 2.72, 0.05, 2.73], ["S", -2.72, 2.81, -0.02], ["S", 2.72, 2.81, 0.03], ["S", -0.03, 2.82, -2.72], ["S", 0.04, 2.82, 2.73]], "-2, not settled": [["Zn", -1.29, -1.34, -1.29], ["Zn", -1.32, 1.28, 1.33], ["Zn", 1.29, -1.34, 1.3], ["Zn", 1.33, 1.28, -1.32], ["S", -2.72, 2.68, 0.02], ["S", 0.02, 2.69, -2.72], ["S", -0.01, 2.69, 2.73], ["S", -2.71, -0.06, -2.71], ["S", 2.74, 2.68, -0.01], ["S", 2.72, -0.06, 2.71], ["S", -2.73, -0.05, 2.74], ["S", 2.74, -0.05, -2.73], ["S", 0.0, -2.76, -2.71], ["S", -2.71, -2.76, 0.0], ["S", 2.72, -2.76, 0.01], ["S", 0.01, -2.76, 2.72]]}}}, "notes": {"on all the methods": ["Charges from +4 to −2 were calculated, in a supercell of 54 atoms whose images lie 11.4 Å apart. There, at one mean-value k-point, away from Γ, VASP relaxed 89 defect structures with PBEsol, and then, with r²SCAN, the best at each charge that the defect held. A relaxation stops, often at its first step in the second functional, once it is predicted to gain under 4 meV more in the first or 8 meV in the second (16 after its first step), and that gain is counted. One that runs out of steps may have up to 50 meV left. The size correction (after Kumagai and Oba) uses a static permittivity of 8.5. Of the structures in PBEsol, 52 began from random distortions, at charges of +4, +3, +2, +1, 0, −1 and −2. Where PBEsol left other forms near the best there, the lowest few were relaxed in r²SCAN too. Last, six in PBEsol began from the best structure of a nearby charge. That stage, with its finds carried to nearby charges, lowered the first supercell's own state by 0.07 eV at +2.", "No charge more positive than +4 was calculated, though it may reach one, so a level may be missing, and the formation energy too high.", "Only the nearest neighbours are listed, so longer bonds may be left out.", "Every value leaves out spin–orbit coupling, which in r²SCAN narrows the host's gap by 0.02 eV (1%).", "The host was relaxed with its symmetry kept. On a coarser k-mesh that both codes took, VASP's gap with the supercell's PAW files differs from our DFT code's in HSE06 by −0.023 eV (−0.7%), and in DD-RSH-CAM by −0.018 eV (−0.4%).", "DD-RSH-CAM's share of exact exchange comes from the electronic permittivity in r²SCAN, and wasn't made self-consistent. Fitted to the screening in the random-phase approximation on r²SCAN's bands, its inverse range is 1.30 Å⁻¹.", "The search can still miss a lower structure. In 91 settled defects of a random sample, twelve further random starting structures at each charge that they held lowered the least energy at some Fermi level by over 0.1 eV in 11, in r²SCAN's first supercell. The median of those falls was 0.4 eV (17% of the gap), and the largest 1.9 eV. Counting unstable charges too, 27 of 424 states fell by over 0.1 eV. This record's values include no such further random structures.", "At a charge of +2, the stage with random starts replaced the search's earlier state, for a gain of under 0.5 eV. That earlier state didn't go on to any larger supercell or hybrid, where it could be the lower. ", "To scale any error here, 0.1 eV is 3% of this crystal's gap in HSE06. The tests and other runs of ours that the methods' notes cite mostly used earlier builds of the programs."], "on r²SCAN": ["Aligned by the mean electrostatic potential, HSE06's valence-band top lies 0.45 eV below r²SCAN's, and its conduction-band bottom 0.22 eV above r²SCAN's, whose gap is 2.70 eV with the supercell's settings. Unless it is said below, a deep level stays put while those edges move, so its depth changes by that edge's shift.", "With r²SCAN, VASP also relaxed the states that are stable or nearly so in a larger supercell, of 128 atoms whose images lie 15.2 Å apart, and corrected them likewise. That changed their energies by −0.05 eV at +4, −0.02 eV at +3, +0.09 eV at +2, −0.02 eV at +1, +0.08 eV at 0, +0.04 eV at −1, +0.08 eV at −1 with the hole trapped and −0.11 eV at −2. The results include those changes, while the structures and the relaxation that follows a capture are the first cell's. Any other charge takes the change of the nearest one that was repeated without a trapped carrier. Counting from the valence-band top, the first cell alone gave (+4/+2) at 0.43 eV; (+2/+1) at 0.43 eV; (+1/0) at 1.11 eV; (0/−1) unsettled at 1.94 eV; (−1/−2) at 2.92 eV. Not all of that is settled. A still larger cell might move (+1/0) and (−1/−2) by up to as much again, either way.", "The level (0/−1) isn't settled, since if the localised hole comes out too deep, it comes out too near the valence band. The crossing (0/−2) doesn't depend on that, and lies 2.33 eV above the valence-band top. At the level (−1/−2) the hole is localised on and around one Ge (one with 4 Zn neighbours). Its energy is taken from the orbital that it empties, in the distorted cell with that orbital filled, since r²SCAN would spread it out, and moves with the valence-band top from r²SCAN to HSE06.", "At a charge of −2, it has 4 Zn at 2.27 Å, where S had 4 Zn at 2.33 Å. At a charge of 0, with two unpaired electrons and 43% of the atoms' spin on one Ge, it has 4 Zn at 2.36 to 2.50 Å, where S had 4 Zn at 2.33 Å. At a charge of +1, with three unpaired electrons and 46% of the atoms' spin on one Ge, it has 4 Zn at 2.54 to 2.57 Å, where S had 4 Zn at 2.33 Å. At a charge of +4, it has 3 S at 2.43 Å and 2 Zn at 2.95 Å, where S had 4 Zn at 2.33 Å (of which 2 Zn are now 3.02 to 4.65 Å away), and lies 1.8 Å off the site. At a charge of −1 the defect has the localised hole. 36% of its orbital is on one Ge, with 30% in all on two Zn and 16% in all on two S nearby. The Ge's 4 bonds to Zn, of 2.27 Å, lengthen by between 0.04 and 0.12 Å.", "At a charge of +2 it or the atoms near it can rearrange, but the best such structure that was found misses being stable by 0.12 eV where it comes nearest: it has 3 Zn at 2.40 to 2.82 Å and 1 S at 2.56 Å, where S had 4 Zn at 2.33 Å (of which 1 Zn is now 3.79 Å away), and lies 1.0 Å off the site, and one Zn atom has moved 0.8 Å away from the defect's site.", "At a charge of +1 the defect can capture an electron from the conduction-band bottom, which frees 2.17 eV. The atoms then move, by 2.8 amu^½ Å in mass-weighted distance, and give 0.52 eV to phonons, so the emission peaks at 1.65 eV. Of that relaxation, 0.13 eV is the correction for the cell's size, mostly for the ions' polarisation beyond it. The motion and its forces are only those within the cell. By the forces that set off that motion, the phonons' mean energy is 24 meV, and so the Huang–Rhys factor is 21. That makes the band 0.27 eV wide at half its height in the cold, and 0.40 eV at 300 K. The two states' parabolas cross 1.3 eV up, which is the classical barrier to capture without light. Any error in HSE06's gap passes into these energies. Stiff modes rule the phonons' mean energy, so the Huang–Rhys factor is a lower bound. In our tests of an earlier version of this method in GaN, emission peaks were 0.15 to 0.9 eV too low, or 4 to 26% of its gap.", "The spin isn't settled, since in the first supercell, with one unpaired electron the charge of +1 lies only about 0.05 eV higher than with three.", "The closed shell at a charge of +2 came out unstable beside a stable open one, from whose structure it may not have been started. So a lower form or spin of it may have been missed, and its energy and levels aren't settled.", "These numbers aren't settled, and are only for information. The charges that came out stable are +4, +1, 0, −1 and −2. With the Fermi level at the valence-band top, the formation energy came out at 1.06 eV at a charge of +2. Counted from the valence-band top, the runs put the level (+4/+1) at 0.44 eV and the level (0/−1) at 1.94 eV.", "The size correction reaches 2.8 eV in the first supercell, so the energy at a charge of +4 and +3 is less sure. In GaN, two holes that spread as far over their neighbours as this one still came out about 0.2 eV too deep, or 6% of its gap, in the larger supercell. HSE06 often makes so wide a gap too narrow, by a few tenths of an eV or, in the widest, by over 2 eV, so levels may lie further from one edge or both than is given, and one just inside the true gap may be missed. The edges' error also passes into the formation energies of charged states, and of those with a shallow or localised carrier.", "The chemical potentials rest on energies at 0 K in r²SCAN, by our DFT code, of the elements, the host and any competing phases, each relaxed within its symmetry and searched for lower magnetic states in small cells. Those phases were picked from lists of known and predicted crystals by earlier calculations and learned potentials' estimates, so one may have been missed. Unmeasured cells that seem to be only the host with a little of the guest weren't counted."], "on HSE06": ["Our DFT code then relaxed the perfect cell and eleven of the defect's structures in HSE06, on the same lattice. The perfect cell's atoms hardly moved. The valence-band top is the perfect cell's highest level, moved by HSE06's step from its k-point to the true top, and the gap of 3.4 eV is HSE06's by our DFT code.", "The study in r²SCAN has these doubts. The closed shell at a charge of +2 came out unstable beside a stable open one, from whose structure it may not have been started. So a lower form or spin of it may have been missed, and its energy and levels aren't settled. The hybrid started only from its structures and what those became in the other hybrid, so a level beside a charge of +2 isn't settled here either.", "At each structure's end our DFT code searched for a lower electronic state, with the net spin free. The atoms were held in that search, so it can miss a state that is lower only once they have moved. For the states that count it found none more than 0.03 eV lower.", "At a charge of +2 the defect was also relaxed from the structure and spin that it has in DD-RSH-CAM, which gave the state that counts, whose gain on relaxing is from there.", "With r²SCAN, VASP also relaxed the states that are stable or nearly so in a larger supercell, of 128 atoms whose images lie 15.2 Å apart, and corrected them likewise. That changed their energies by −0.05 eV at +4, −0.02 eV at +3, +0.09 eV at +2, −0.02 eV at +1, +0.08 eV at 0, +0.08 eV at −1 and −0.11 eV at −2. HSE06 wasn't run in that cell, and its energies at those charges are given the same changes. A still larger cell might move a level by up to as much again, either way. Any other charge takes the change of the nearest one that was repeated without a trapped carrier. Where its own hole is spread and not trapped, that state takes the change of the one without it.", "As the Fermi level rises through the gap, the defect's charge seems to go from +4 to +1, then 0, then −1, then −2. (+4/+1) isn't settled, and came out 0.55 eV above the valence-band top and 2.83 eV below the conduction-band bottom.", "Counting from the valence-band top, the study from r²SCAN's energies, in the same gap, has (+4/+1) at 0.44 eV; (+1/0) at 1.21 eV; (0/−1) unsettled at 1.93 eV; (−1/−2) at 2.73 eV. That study's energy at a charge of −1 isn't plain r²SCAN's, whose self-interaction tends to spread a carrier. The trapped hole's energy is taken from its orbital, as calculated in the same structure without that carrier. Not all of that study's levels are settled.", "At a charge of −2, it has 4 Zn at 2.30 Å, where S had 4 Zn at 2.33 Å. At a charge of −1, with one unpaired electron and 42% of the atoms' spin on one Ge, it has 4 Zn at 2.32 to 2.41 Å, where S had 4 Zn at 2.33 Å. At a charge of 0, with two unpaired electrons and 44% of the atoms' spin on one Ge, it has 4 Zn at 2.37 to 2.54 Å, where S had 4 Zn at 2.33 Å. At a charge of +1, with three unpaired electrons and 48% of the atoms' spin on one Ge, it has 4 Zn at 2.60 Å, where S had 4 Zn at 2.33 Å. At a charge of +4, it has 3 S at 2.42 Å, where S had 4 Zn at 2.33 Å (of which 4 Zn are now 2.96 to 4.66 Å away), and lies 1.9 Å off the site.", "At a charge of +2 it can rearrange, but the best such structure that was found misses being stable by 0.05 eV where it comes nearest: it has 3 Zn at 2.40 to 2.91 Å and 2 S at 2.48 to 2.69 Å, where S had 4 Zn at 2.33 Å (of which 1 Zn is now 3.96 Å away), and lies 1.2 Å off the site, and one Zn atom has moved 0.8 Å away from the defect's site.", "The defect's own relaxation in HSE06 gained 0.01 eV at +4, 0.02 eV at +3, 0.03 eV at +2, 0.02 eV at +1, 0.01 eV at 0, 0.01 eV at −1 and 0.01 eV at −2. With self-interaction taken out, the study in r²SCAN traps a hole 2.73 eV from the valence-band top, at a charge of −1. Methods can differ by half an eV or more on such a carrier, even on one structure.", "Of that relaxation, 0.13 eV is the correction for the cell's size, mostly for the ions' polarisation beyond it. The motion and its forces are only those within the cell. By the forces that set off that motion, the phonons' mean energy is 25 meV, and so the Huang–Rhys factor is 19. That makes the band 0.26 eV wide at half its height in the cold, and 0.38 eV at 300 K. The two states' parabolas cross 1.2 eV up, which is the classical barrier to capture without light. Any error in HSE06's gap passes into these energies. Stiff modes rule the phonons' mean energy, so the Huang–Rhys factor is a lower bound. This hybrid's light, as it's calculated here, wasn't checked against measurement.", "HSE06 often makes so wide a gap too narrow, by a few tenths of an eV or, in the widest, by over 2 eV, so levels may lie further from one edge or both than is given, and one just inside the true gap may be missed."], "on DD-RSH-CAM": ["Our DFT code then relaxed the perfect cell and eleven of the defect's structures in DD-RSH-CAM, on the same lattice. The perfect cell's atoms hardly moved. The valence-band top is the perfect cell's highest level, moved by DD-RSH-CAM's step from its k-point to the true top, and the gap of 4.1 eV is DD-RSH-CAM's by our DFT code. DD-RSH-CAM's share of exact exchange falls from 100% at short range to 18% at long range, which is the inverse of the crystal's electronic permittivity, and is half way between at 0.4 Å.", "The study in r²SCAN has these doubts. The closed shell at a charge of +2 came out unstable beside a stable open one, from whose structure it may not have been started. So a lower form or spin of it may have been missed, and its energy and levels aren't settled. The hybrid started only from its structures and what those became in the other hybrid, so a level beside a charge of +2 isn't settled here either.", "At each structure's end our DFT code searched for a lower electronic state, with the net spin free. The atoms were held in that search, so it can miss a state that is lower only once they have moved. For the states that count it found none more than 0.03 eV lower.", "At a charge of +2 the defect was also relaxed from the structure and spin that it has in HSE06, which gave no clearly lower state that it holds tightly.", "With r²SCAN, VASP also relaxed the states that are stable or nearly so in a larger supercell, of 128 atoms whose images lie 15.2 Å apart, and corrected them likewise. That changed their energies by −0.05 eV at +4, −0.02 eV at +3, +0.09 eV at +2, −0.02 eV at +1, +0.08 eV at 0, +0.08 eV at −1 and −0.11 eV at −2. DD-RSH-CAM wasn't run in that cell, and its energies at those charges are given the same changes. A still larger cell might move a level by up to as much again, either way. Any other charge takes the change of the nearest one that was repeated without a trapped carrier. Where its own hole is spread and not trapped, that state takes the change of the one without it.", "As the Fermi level rises through the gap, the defect's charge seems to go from +4 to +1, then 0, then −1, then −2. (+4/+1) isn't settled, and came out 0.98 eV above the valence-band top and 3.12 eV below the conduction-band bottom.", "Counting from the valence-band top, the study from r²SCAN's energies, in HSE06's gap of 3.4 eV, has (+4/+1) at 0.44 eV; (+1/0) at 1.21 eV; (0/−1) unsettled at 1.93 eV; (−1/−2) at 2.73 eV. That puts (+4/+1) 2.94 eV, (+1/0) 2.17 eV and (−1/−2) 0.64 eV below HSE06's conduction-band bottom. That study's energy at a charge of −1 isn't plain r²SCAN's, whose self-interaction tends to spread a carrier. The trapped hole's energy is taken from its orbital, as calculated in the same structure without that carrier. Not all of that study's levels are settled.", "At a charge of −2, it has 4 Zn at 2.29 Å, where S had 4 Zn at 2.33 Å. At a charge of −1, with one unpaired electron and 44% of the atoms' spin on one Ge, it has 4 Zn at 2.33 to 2.41 Å, where S had 4 Zn at 2.33 Å. At a charge of 0, with two unpaired electrons and 46% of the atoms' spin on one Ge, it has 4 Zn at 2.39 to 2.56 Å, where S had 4 Zn at 2.33 Å. At a charge of +1, with three unpaired electrons and 50% of the atoms' spin on one Ge, it has 4 Zn at 2.61 Å, where S had 4 Zn at 2.33 Å. At a charge of +4, it has 3 S at 2.39 Å, where S had 4 Zn at 2.33 Å (of which 4 Zn are now 2.96 to 4.63 Å away), and lies 1.9 Å off the site.", "At a charge of +2 it can rearrange, but the best such structure that was found misses being stable by 0.02 eV where it comes nearest: it has 3 Zn at 2.43 to 2.92 Å and 2 S at 2.45 to 2.67 Å, where S had 4 Zn at 2.33 Å (of which 1 Zn is now 3.94 Å away), and lies 1.2 Å off the site, and one Zn atom has moved 0.8 Å away from the defect's site.", "The defect's own relaxation in DD-RSH-CAM gained 0.02 eV at +4, 0.04 eV at +3, 0.14 eV at +2, 0.03 eV at +1, 0.02 eV at 0, 0.02 eV at −1 and 0.02 eV at −2. With self-interaction taken out, the study in r²SCAN traps a hole 2.73 eV from the valence-band top, at a charge of −1. Methods can differ by half an eV or more on such a carrier, even on one structure.", "Of that relaxation, 0.13 eV is the correction for the cell's size, mostly for the ions' polarisation beyond it. The motion and its forces are only those within the cell. By the forces that set off that motion, the phonons' mean energy is 24 meV, and so the Huang–Rhys factor is 27. That makes the band 0.30 eV wide at half its height in the cold, and 0.45 eV at 300 K. The two states' parabolas cross 1.0 eV up, which is the classical barrier to capture without light. Any error in DD-RSH-CAM's gap passes into these energies. Stiff modes rule the phonons' mean energy, so the Huang–Rhys factor is a lower bound. This hybrid's light, as it's calculated here, wasn't checked against measurement."]}, "run_times": ["HSE06 single point, with a search for lower states, in our DFT code, 2 runs (54 atoms): 116 to 180 s each on 8 vCPUs (AMD EPYC).", "HSE06 relaxation, with a search for lower states, in our DFT code, 13 runs (54 atoms): 53 to 919 s each on 8 vCPUs (AMD EPYC, Intel Xeon).", "HSE06 band edges of the host in our DFT code (2 atoms): 4 s on 16 vCPUs (AMD EPYC).", "DD-RSH-CAM single point, with a search for lower states, in our DFT code, 2 runs (54 atoms): 165 to 255 s each on 8 vCPUs (AMD EPYC).", "DD-RSH-CAM relaxation, with a search for lower states, in our DFT code, 14 runs (54 atoms): 70 to 1,277 s each on 8 vCPUs (AMD EPYC, Intel Xeon).", "DD-RSH-CAM band edges of the host in our DFT code (2 atoms): 7 s on 16 vCPUs (AMD EPYC).", "HSE06 single point of a reference in our DFT code, 2 runs (2 to 32 atoms): 16 to 44 s each on 8 vCPUs (AMD EPYC).", "r²SCAN single point, with a search for lower states, in our DFT code, 6 runs (54 atoms): 23 to 119 s each on 8 vCPUs (AMD EPYC, Intel Xeon).", "r²SCAN single point of a reference in our DFT code, 2 runs (2 to 32 atoms): 4 to 5 s each on 8 vCPUs (AMD EPYC)."]}